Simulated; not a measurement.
{"formula": "Ta2CoB2", "space_group": "Immm", "property": "Bader charges", "method": {"name": "r²SCAN, with Bader's analysis of the density", "program": "our DFT code", "known_error": "In our tests on over 100 crystals, our DFT code's and VASP's mean charges of an element differed by 0.01 e in the median, and by about 0.3 e at most, in perchlorates, where our DFT code's match a calculation with all the electrons."}, "notes": ["A Bader charge is not an oxidation state: in a salt it's usually smaller, and in an alloy it also counts how the atoms share the space.", "Our own script averages the atoms' charges, and gives any maximum of the density on a bond between two like atoms of a non-metal or metalloid to those atoms.", "Electrons between the atoms, as in an electride, count as an atom's unless the density has a maximum there.", "The values leave out spin–orbit coupling.", "The remaining notes are on the crystal's structure and ground state.", "r²SCAN puts the magnetic metals Cr, Fe and Co too low in energy beside many of their compounds, so one that has been made can seem unstable, most of all where that element is among its competing phases.", "r²SCAN can give a metal moments that are too large, or that the real one lacks, and can choose the wrong order."], "values": {"mean_charges_e": {"Ta": 1.3, "Co": -0.43, "B": -1.09}, "mean_basin_volumes_Å3": {"Ta": 12.4, "Co": 11.1, "B": 9.4}}, "structure": {"cell": {"a": 3.241, "b": 4.662, "c": 7.241}, "sites": [["Ta", "4i", 0, 0, 0.2924], ["Co", "2b", 0, 0.5, 0.5], ["B", "4g", 0, 0.2975, 0]], "relaxed_in": "r²SCAN", "starting_structure": "a calculated one from the Alexandria database"}, "ground_state": {"method": "r²SCAN", "program": "our DFT code", "energy_above_hull_meV_per_atom": 29, "magnetic_order": "antiferromagnetic"}, "run_times": {"this_property": ["Our DFT code, r²SCAN single point with Bader charges (10 atoms, 960 k-points, spin-polarised): 49 s on 16 vCPUs (AMD EPYC)."]}}